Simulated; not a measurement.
{"formula": "C15H9BrMnN3O3", "space_group": "P-1", "property": "Bader charges", "method": {"name": "r²SCAN+rVV10, with Bader's analysis of the density", "program": "our DFT code", "known_error": "In our tests on over 100 crystals, our DFT code's and VASP's mean charges of an element differed by 0.01 e in the median, and by about 0.3 e at most, in perchlorates, where our DFT code's match a calculation with all the electrons."}, "notes": ["Sites are numbered by element in the order of the structure's list, and are given only where an element's atoms differ by 0.05 e or more.", "A Bader charge is not an oxidation state: in a salt it's usually smaller, and in an alloy it also counts how the atoms share the space.", "Our own script averages the atoms' charges, and gives any maximum of the density on a bond between two like atoms of a non-metal or metalloid to those atoms.", "The remaining notes are on the crystal's structure and ground state.", "In a crystal of molecules, the gap in r²SCAN+rVV10 was typically 35 to 45% narrower than by G₀W₀ in our tests."], "structure": {"cell": {"a": 6.659, "b": 10.506, "c": 11.646, "alpha": 92.96, "beta": 108.37, "gamma": 108.12}, "sites": [["Mn", "2i", 0.2666, 0.2614, 0.3056], ["C", "2i", 0.2364, 0.2545, 0.4518], ["C", "2i", 0.2551, 0.4282, 0.3152], ["C", "2i", 0.2143, 0.4794, 0.9074], ["C", "2i", 0.2265, 0.4372, 0.0194], ["C", "2i", 0.2276, 0.3996, 0.8112], ["C", "2i", 0.2518, 0.3114, 0.0337], ["C", "2i", 0.2515, 0.2741, 0.8236], ["C", "2i", 0.2616, 0.2316, 0.9355], ["C", "2i", 0.2772, 0.9815, 0.3637], ["C", "2i", 0.2734, 0.122, 0.0913], ["C", "2i", 0.2804, 0.0229, 0.1716], ["C", "2i", 0.2941, 0.8551, 0.3418], ["C", "2i", 0.2947, 0.8967, 0.1422], ["C", "2i", 0.3038, 0.8122, 0.2294], ["C", "2i", 0.4346, 0.6678, 0.6273], ["O", "2i", 0.2126, 0.2512, 0.5456], ["O", "2i", 0.2546, 0.5377, 0.3279], ["O", "2i", 0.2424, 0.6173, 0.58], ["N", "2i", 0.2627, 0.2401, 0.1302], ["N", "2i", 0.2721, 0.0657, 0.2811], ["N", "2i", 0.2752, 0.1126, 0.9755], ["H", "2i", 0.1948, 0.5768, 0.893], ["H", "2i", 0.2157, 0.499, 0.0929], ["H", "2i", 0.2139, 0.4357, 0.7246], ["H", "2i", 0.2662, 1.0171, 0.4497], ["H", "2i", 0.2554, 0.2107, 0.7488], ["H", "2i", 0.2573, 0.0265, 0.921], ["H", "2i", 0.2936, 0.79, 0.4109], ["H", "2i", 0.2967, 0.8661, 0.0522], ["H", "2i", 0.3148, 0.7134, 0.2101], ["Br", "2i", 0.1642, 0.8373, 0.7851]], "relaxed_in": "r²SCAN+rVV10", "starting_structure": "a measured one from the Crystallography Open Database"}, "values": {"mean_charges_e": {"Mn": 1.21, "C": 0.39, "O": -1.21, "N": -1.31, "H": 0.13, "Br": -0.6}, "charges_of_unlike_sites_e": {"C1": 0.95, "C2": 0.95, "C3": -0.03, "C4": 0.0, "C5": -0.02, "C6": 0.43, "C7": 0.0, "C8": 0.38, "C9": 0.53, "C10": 1.09, "C11": 0.54, "C12": 0.0, "C13": -0.01, "C14": 0.0, "C15": 0.96, "N1": -1.28, "N2": -1.3, "N3": -1.36, "H1": 0.07, "H2": 0.06, "H3": 0.08, "H4": 0.09, "H5": 0.09, "H6": 0.5, "H7": 0.1, "H8": 0.1, "H9": 0.1}, "mean_basin_volumes_Å3": {"Mn": 8.3, "C": 10.0, "O": 20.5, "N": 12.8, "H": 6.1, "Br": 38.1}}, "ground_state": {"method": "r²SCAN+rVV10", "program": "our DFT code", "energy_above_hull_meV_per_atom": 251, "magnetic_order": "none"}, "notes_on_the_results": {"notes": ["The basins leave out 3% of the cell, where the density is under 0.001 electrons per bohr³.", "The remaining notes are on the crystal's structure and ground state.", "Its volume ends 7% smaller than in the measured structure from which it began. The calculation leaves out thermal and zero-point expansion."]}, "run_times": {"this_property": ["Our DFT code, r²SCAN+rVV10 single point with Bader charges (64 atoms, 72 k-points): 35 s on 16 vCPUs (AMD EPYC)."]}}